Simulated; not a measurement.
{"title": "Ligand exchange on a hydrogen-ended face, on Ge(100)-(2×1), with one H on each dimer atom: SiH₂(NEt₂)₂ binds at Ge–H and loses NEt₂ as HNEt₂", "sort": "ligand exchange on a hydrogen-ended face", "process": "Steps of this sort occur in a precursor's half-cycle of atomic layer deposition. These molecules and this surface are one of many combinations that were calculated for comparison, and need not be a working process.", "equation": "Ge–H* + SiH₂(NEt₂)₂ → Ge–SiH₂(NEt₂)* + HNEt₂", "notation": "A star marks what is bound to the surface. NEt₂ is diethylamido.", "surface": "Ge(100)-(2×1), with one H on each dimer atom", "molecules": ["SiH₂(NEt₂)₂, bis(diethylamino)silane (BDEAS)", "HNEt₂, diethylamine"], "series": [{"series": "on several surfaces: SiH₂(NEt₂)₂ binds at X–H and loses NEt₂ as HNEt₂", "what_changes": "the surface", "here": "Ge(100)-(2×1), with one H on each dimer atom"}, {"series": "on Ge(100)-(2×1), with one H on each dimer atom: SiH₂L₂ binds at Ge–H and loses L as HL", "what_changes": "the ligand L", "here": "NEt₂"}], "method": {"slab": "The slab was cut from the bulk crystal, with 7 atomic layers and an H-capped back. The lowest 2 layers and their H are held. The cell has r²SCAN+rVV10's own lattice constants. For this record DFT relaxed all but the 32 held atoms of the slab's 80 (Ge₅₆H₂₄), in a periodic cell of 11.31 by 11.31 Å at 90° (1.28 nm²) that is 30 Å high.", "dft": "Plane-wave PAW DFT in our DFT code, with a cutoff of 510 eV (around which the plane waves fade out), a 2×2 mesh of k-points shifted from Γ by 0.5 and 0.5 of a step, Gaussian smearing of 0.01 eV and a dipole correction. Each gas is one molecule in a box, at the same cutoff. Structures were converged on r²SCAN+rVV10's own forces, to 0.03 eV/Å unless a doubt says otherwise, by our optimiser, in which a learned potential only chooses the next point. Each energy is then a single point with a search for lower electronic states, magnetic ones included. The values in HSE06-D3(BJ), rev-vdW-DF2, RPBE and ωB97M-V are such single points on r²SCAN+rVV10's structures, and not those methods' own minima or saddles. RPBE has no dispersion term, so can put a state that dispersion binds, as it does a large adsorbed molecule, far too high.", "search": "Paths were searched with the potential PET-MAD (PET-MAD-S 1.6, learned from r²SCAN without spin), with D3(BJ) added. From 2 choices of reacting atoms it relaxed 224 poses with the bonds half made, tried to climb from 33 of them to saddles, and drove the bonds from 20 other starts, and found 36 paths, repeats included. A second learned potential made 164 further searches for saddles and relaxed 200 poses of the adsorbed gas. 7 of the lowest paths were then tried in DFT. The record gives one that runs downhill from the gas if there is one, and otherwise the lowest, preferring those without side reactions. Each saddle has a negative curvature in DFT, and was followed down on both sides. A lower path, or another reaction altogether, may exist. Any barrier between the gas and the path's start wasn't searched for in DFT.", "zero_point_terms": "They are harmonic, from the vibrations of 17 atoms at and around the reacting bonds, with all the others held. Each is for r²SCAN+rVV10's own states, and needn't suit a method whose value is between others. None is given for a value whose free molecule isn't wholly among those atoms.", "warnings": "The optimiser's points go through the program's interface for dynamics, which can warn of a trajectory's energy whenever the search jumps to an unrelated structure. A real change of electronic state at a given structure shows against its single point, and is then listed as a doubt."}, "known_errors": ["This sort of step hasn't been checked against measurements. Where 17 of our saddles' energies from the gas were set against experiments, mostly for small molecules on silicon and metals, r²SCAN+rVV10 was off by 0.38 eV on average (70% of their mean size), and too low in 16. On the same structures the error was 0.30 eV (55%) in rev-vdW-DF2, 0.28 eV (51%) in RPBE.", "In 97 random steps of this kind, searched with one potential, a second search with twice the tries found a path more than 0.1 eV lower, or one with no barrier, in 16, where barriers averaged 0.9 eV. Three slower ones hadn't ended, and neither search can find a mechanism that wasn't among its routes.", "On our structures, mostly of non-metals, VASP's single points repeated 133 of r²SCAN+rVV10's barriers to 0.008 eV on average (1% of their mean size), and 159 reaction energies to 0.012 eV (1%). A finer k-mesh moved such values by under 0.01 eV on average (under 1%), and by 0.17 eV at most.", "Energies are electronic ones, extrapolated to no smearing, with no zero-point, thermal or entropy terms and no spin–orbit coupling. They hold for this slab and coverage, and the slab's size wasn't varied for this case."], "doubts": ["Some of these results are doubtful; see the notes after them."], "reacting_bonds": {"site_and_mechanism": "at a GeH bonded to three Ge, with that group's own hydrogen", "bonds_to_form": ["H74–N101", "Si81–Ge50"], "bonds_to_break": ["Ge50–H74"], "bonds_free_to_break_or_stay": ["Si81–N101"]}, "outcome": "Three saddles were found on the path.", "values": [{"quantity": "barrier", "definition": "The energy of saddle 2 less that of the adsorbed complex. It's the path's largest rise from a minimum to a later saddle. The path itself starts 0.06 eV above the latter, and no barrier between those two was calculated.", "eV": {"r²SCAN+rVV10": 0.6, "HSE06-D3(BJ)": 0.57, "rev-vdW-DF2": 0.51, "RPBE": 0.51, "ωB97M-V": 0.76}, "agreement": "The slab's 4 methods with dispersion span 0.25 eV, or 42% of r²SCAN+rVV10's value.", "zero_point_term_to_add_eV": {"r²SCAN+rVV10": 0.14}}, {"quantity": "saddle's energy from the gas", "definition": "The energy of saddle 2 less that of the reactants apart. It's negative where the saddle lies below the gas's level.", "eV": {"r²SCAN+rVV10": -0.03, "HSE06-D3(BJ)": -0.22, "rev-vdW-DF2": -0.07, "RPBE": 1.08, "ωB97M-V": 0.0}, "agreement": "The slab's 4 methods with dispersion span 0.22 eV."}, {"quantity": "reverse barrier", "definition": "The energy of saddle 2 less that of the path's end. It's the largest such rise on the way back from the path's end.", "eV": {"r²SCAN+rVV10": 0.34, "HSE06-D3(BJ)": 0.42, "rev-vdW-DF2": 0.3, "RPBE": 0.61, "ωB97M-V": 0.4}, "agreement": "The slab's 4 methods with dispersion span 0.12 eV, or 35% of r²SCAN+rVV10's value.", "zero_point_term_to_add_eV": {"r²SCAN+rVV10": 0.05}}, {"quantity": "largest rise", "definition": "Each method's own largest rise from one state to a later one, between the reactants and the products, among the states that it calculated. In r²SCAN+rVV10 it's from the adsorbed complex to saddle 2.", "eV": {"r²SCAN+rVV10": 0.6, "HSE06-D3(BJ)": 0.57, "rev-vdW-DF2": 0.51, "RPBE": 1.08, "ωB97M-V": 0.76}, "agreement": "The slab's 4 methods with dispersion span 0.25 eV, or 42% of r²SCAN+rVV10's value.", "zero_point_term_to_add_eV": {"r²SCAN+rVV10": 0.14}}, {"quantity": "adsorption energy", "definition": "The energy of the adsorbed complex less that of the reactants apart. It's negative where the gas binds, before it reacts. Only places near the reacting sites were searched.", "eV": {"r²SCAN+rVV10": -0.63, "HSE06-D3(BJ)": -0.79, "rev-vdW-DF2": -0.58, "RPBE": 0.57, "ωB97M-V": -0.76}, "agreement": "The slab's 4 methods with dispersion agree on the sign, and span 0.21 eV, or 33% of r²SCAN+rVV10's value. RPBE, without dispersion, has the opposite sign to r²SCAN+rVV10."}, {"quantity": "reaction energy", "definition": "The energy of the products apart less that of the reactants apart. It's negative where the step releases energy. The surface after was relaxed from this path's end, and may not be in its lowest form.", "eV": {"r²SCAN+rVV10": -0.1, "HSE06-D3(BJ)": -0.32, "rev-vdW-DF2": -0.13, "RPBE": 0.09, "ωB97M-V": -0.07}, "agreement": "The slab's 4 methods with dispersion agree on the sign, and span 0.25 eV. RPBE, without dispersion, has the opposite sign to r²SCAN+rVV10."}, {"quantity": "reaction energy before anything leaves", "definition": "The energy of the path's end less that of the reactants apart.", "eV": {"r²SCAN+rVV10": -0.37, "HSE06-D3(BJ)": -0.63, "rev-vdW-DF2": -0.37, "RPBE": 0.47, "ωB97M-V": -0.4}, "agreement": "The slab's 4 methods with dispersion agree on the sign, and span 0.26 eV, or 70% of r²SCAN+rVV10's value. RPBE, without dispersion, has the opposite sign to r²SCAN+rVV10."}, {"quantity": "desorption energy of what leaves", "definition": "The energy of the products apart less that of the path's end. It includes the surface's relaxation afterwards, and no barrier to it was searched for.", "eV": {"r²SCAN+rVV10": 0.27, "HSE06-D3(BJ)": 0.31, "rev-vdW-DF2": 0.24, "RPBE": -0.38, "ωB97M-V": 0.33}, "agreement": "The slab's 4 methods with dispersion agree on the sign, and span 0.09 eV, or 33% of r²SCAN+rVV10's value. RPBE, without dispersion, has the opposite sign to r²SCAN+rVV10."}], "notes": ["Where two minima follow each other on the path, the saddle between them wasn't located. They can differ in conformation or in bonding.", "A separate search over sites and conformers found no product of this equation alone that lies more than 0.05 eV below this path's.", "No rate is given, since the barrier or the vibrations that were calculated don't support one."], "states": {"about": "All of these are r²SCAN+rVV10's, unless a key names another method. An atom's number is its place in the cell, and a bonded neighbour is any atom within about 1.3 times the sum of the covalent radii, which at a saddle can be a mere contact. Energies count from the surface before the step, with any arriving gas far away. An imaginary wavenumber is from DFT's curvature along a direction that the optimiser's model gave, so its size is a lower limit. Stiff vibrations are the harmonic ones above 1300 cm⁻¹, of the atoms around the reacting bonds alone. Bader's charges are left out where their basins were doubtful, and on a slab with covalent bonds between like atoms, where their signs can mislead. Löwdin's are on another scale, and are too positive by the electrons that their orbitals miss, as their mean shows. A slab's gap and edges are those of the whole thin slab at its k-points, surface states and underside included, so they aren't the material's own. Those points omit Γ, so they can overstate even the slab's gap, and serve only to compare states. Where a molecule has no bound empty level, its LUMO is a state of its box. The dipole is the whole cell's, and is positive where its positive end is on top.", "in_order": [{"state": "the surface before the step", "is": "a minimum", "lengths_Å": {"Ge50–H74": 1.54}, "stiff_vibrations_per_cm": [2048, 2056], "bonded_neighbours_Å": {"Ge50": "H74 1.54, Ge42 2.45, Ge47 2.45, Ge53 2.50", "H74": "Ge50 1.54"}, "loewdin_charges_e": {"Ge50": 0.1, "H74": -0.02, "mean of all atoms": 0.03}, "gap_eV": {"r²SCAN+rVV10": 1.39, "HSE06-D3(BJ)": 1.79}, "band_edges_from_the_vacuum_eV": {"r²SCAN+rVV10": {"highest_filled": -4.93, "lowest_empty": -3.54}, "HSE06-D3(BJ)": {"highest_filled": -5.11, "lowest_empty": -3.32}}, "dipole_e_Å": -0.01}, {"state": "the arriving gas", "is": "a molecule of SiC₈H₂₂N₂", "lengths_Å": {"Si81–N101": 1.71}, "bonded_neighbours_Å": {"Si81": "H82 1.49, H83 1.49, N86 1.71, N101 1.71", "N101": "C100 1.45, C102 1.46, Si81 1.71"}, "loewdin_charges_e": {"Si81": 1.07, "N101": -0.5, "mean of all atoms": 0.04}, "homo_lumo_gap_eV": {"r²SCAN+rVV10": 4.79, "HSE06-D3(BJ)": 5.14}}, {"state": "the adsorbed complex", "is": "a minimum off the path, the lowest that was found with the gas whole, which may lie at another site", "energy_eV": -0.63, "lengths_Å": {"Si81–N101": 1.72, "N101–H75": 2.51, "C100–H75": 2.62}, "bonded_neighbours_Å": {"H75": "Ge51 1.53", "Si81": "H83 1.49, H82 1.50, N86 1.71, N101 1.72", "C100": "H107 1.09, H108 1.10, N101 1.46, C99 1.53", "N101": "C100 1.46, C102 1.46, Si81 1.72"}, "loewdin_charges_e": {"H75": -0.02, "Si81": 1.07, "C100": -0.13, "N101": -0.49, "mean of all atoms": 0.03}, "gap_eV": {"r²SCAN+rVV10": 1.39, "HSE06-D3(BJ)": 1.79}, "dipole_e_Å": 0.16}, {"state": "the path's start", "is": "a minimum", "energy_eV": -0.57, "lengths_Å": {"H74–N101": 2.54, "Si81–Ge50": 4.29, "Ge50–H74": 1.54, "Si81–N101": 1.71}}, {"state": "saddle 1", "is": "a saddle", "energy_eV": -0.14, "lengths_Å": {"H74–N101": 1.34, "Si81–Ge50": 3.91, "Ge50–H74": 1.83, "Si81–N101": 1.8}, "angles_deg": {"Ge50–H74–N101": 172, "Si81–N101–H74": 99, "H74–Ge50–Si81": 26, "N101–Si81–Ge50": 53}, "imaginary_wavenumber_per_cm": 861, "bonded_neighbours_Å": {"Ge50": "H74 1.83, Ge47 2.47, Ge42 2.47, Ge53 2.52", "H74": "N101 1.34, Ge50 1.83", "Si81": "H82 1.48, H83 1.48, N86 1.70, N101 1.80", "N101": "H74 1.34, C102 1.48, C100 1.48, Si81 1.80"}, "loewdin_charges_e": {"Ge50": -0.17, "H74": 0.14, "Si81": 1.07, "N101": -0.38, "mean of all atoms": 0.03}, "gap_eV": {"r²SCAN+rVV10": 1.36, "HSE06-D3(BJ)": 1.76}, "dipole_e_Å": 0.97}, {"state": "intermediate 1", "is": "a minimum", "energy_eV": -0.21, "lengths_Å": {"H74–N101": 1.1, "Si81–Ge50": 3.94, "Ge50–H74": 2.14, "Si81–N101": 1.86}}, {"state": "intermediate 2", "is": "a minimum", "energy_eV": -0.19, "lengths_Å": {"H74–N101": 1.1, "Si81–Ge50": 3.86, "Ge50–H74": 2.16, "Si81–N101": 1.86}}, {"state": "saddle 2", "is": "a saddle", "energy_eV": -0.03, "lengths_Å": {"H74–N101": 1.03, "Si81–Ge50": 2.83, "Ge50–H74": 2.66, "Si81–N101": 1.93}, "angles_deg": {"Ge50–H74–N101": 119, "Si81–N101–H74": 100, "H74–Ge50–Si81": 50, "N101–Si81–Ge50": 85}, "imaginary_wavenumber_per_cm": 40, "bonded_neighbours_Å": {"Ge50": "Ge47 2.48, Ge42 2.48, Ge53 2.53, Si81 2.83", "H74": "N101 1.03", "Si81": "H82 1.48, H83 1.49, N86 1.73, N101 1.93, Ge50 2.83", "N101": "H74 1.03, C102 1.49, C100 1.50, Si81 1.93"}, "loewdin_charges_e": {"Ge50": -0.23, "H74": 0.33, "Si81": 0.92, "N101": -0.31, "mean of all atoms": 0.03}, "gap_eV": {"r²SCAN+rVV10": 1.35, "HSE06-D3(BJ)": 1.74}, "dipole_e_Å": 1.06}, {"state": "intermediate 3", "is": "a minimum", "energy_eV": -0.31, "lengths_Å": {"H74–N101": 1.02, "Si81–Ge50": 2.47, "Ge50–H74": 3.34, "Si81–N101": 2.06}}, {"state": "saddle 3", "is": "a saddle", "energy_eV": -0.17, "lengths_Å": {"H74–N101": 1.02, "Si81–Ge50": 2.45, "Ge50–H74": 3.87, "Si81–N101": 2.7}, "angles_deg": {"Ge50–H74–N101": 102, "Si81–N101–H74": 95, "H74–Ge50–Si81": 50, "N101–Si81–Ge50": 109}, "imaginary_wavenumber_per_cm": 62, "bonded_neighbours_Å": {"Ge50": "Si81 2.45, Ge47 2.47, Ge42 2.48, Ge53 2.51", "H74": "N101 1.02", "Si81": "H83 1.49, H82 1.49, N86 1.72, Ge50 2.45", "N101": "H74 1.02, C102 1.46, C100 1.46"}, "loewdin_charges_e": {"Ge50": -0.07, "H74": 0.28, "Si81": 0.78, "N101": -0.37, "mean of all atoms": 0.03}, "gap_eV": {"r²SCAN+rVV10": 1.37, "HSE06-D3(BJ)": 1.77}, "dipole_e_Å": 0.44}, {"state": "intermediate 4", "is": "a minimum", "energy_eV": -0.32, "lengths_Å": {"H74–N101": 1.01, "Si81–Ge50": 2.4, "Ge50–H74": 5.32, "Si81–N101": 3.57}}, {"state": "the path's end", "is": "a minimum", "energy_eV": -0.37, "lengths_Å": {"H74–N101": 1.01, "Si81–Ge50": 2.4, "Ge50–H74": 5.62, "Si81–N101": 4.07}, "bonded_neighbours_Å": {"Ge50": "Si81 2.40, Ge47 2.46, Ge42 2.46, Ge53 2.51", "H74": "N101 1.01", "Si81": "H83 1.49, H82 1.49, N86 1.71, Ge50 2.40", "N101": "H74 1.01, C100 1.46, C102 1.46"}, "loewdin_charges_e": {"Ge50": -0.07, "H74": 0.29, "Si81": 0.74, "N101": -0.41, "mean of all atoms": 0.03}, "gap_eV": {"r²SCAN+rVV10": 1.38, "HSE06-D3(BJ)": 1.78}, "dipole_e_Å": 0.3}, {"state": "the surface after the step", "is": "a minimum", "lengths_Å": {"Si81–Ge50": 2.4}, "stiff_vibrations_per_cm": [2035, 2165, 2198], "bonded_neighbours_Å": {"Ge50": "Si81 2.40, Ge47 2.46, Ge42 2.46, Ge53 2.50", "Si81": "H83 1.49, H82 1.49, N86 1.71, Ge50 2.40"}, "loewdin_charges_e": {"Ge50": -0.08, "Si81": 0.75, "mean of all atoms": 0.03}, "gap_eV": {"r²SCAN+rVV10": 1.38, "HSE06-D3(BJ)": 1.78}, "band_edges_from_the_vacuum_eV": {"r²SCAN+rVV10": {"highest_filled": -4.58, "lowest_empty": -3.2}, "HSE06-D3(BJ)": {"highest_filled": -4.78, "lowest_empty": -3.0}}, "dipole_e_Å": 0.24}, {"state": "the leaving gas", "is": "a molecule of C₄H₁₁N", "lengths_Å": {"H74–N101": 1.02}, "bonded_neighbours_Å": {"H74": "N101 1.02", "N101": "H74 1.02, C102 1.46, C100 1.46"}, "loewdin_charges_e": {"H74": 0.29, "N101": -0.42, "mean of all atoms": 0.04}, "homo_lumo_gap_eV": {"r²SCAN+rVV10": 5.15, "HSE06-D3(BJ)": 5.58}}]}, "structures": {"about": "Positions in Å of the reacting groups and the atoms that hold them, with the vacuum along +z. The slab is periodic in its plane, so two bonded atoms may be printed a cell apart. The minima and saddles are r²SCAN+rVV10's.", "the path's start": "Ge42 7.16 6.99 14.01; Ge47 9.98 9.81 14.00; Ge50 9.02 7.95 15.26; Ge53 10.78 6.19 15.25; H74 8.66 8.32 16.71; Si81 7.97 10.35 18.66; H82 8.08 10.78 17.24; H83 9.33 10.22 19.26; C84 5.52 13.54 18.96; C85 6.89 12.90 18.82; N86 6.98 11.56 19.38; C87 6.62 11.43 20.79; C88 7.49 12.24 21.74; H89 4.74 12.88 18.58; H90 5.28 13.78 20.00; H91 5.49 14.48 18.39; H92 7.14 12.82 17.75; H93 7.65 13.58 19.25; H94 5.57 11.69 20.93; H95 6.70 10.36 21.04; H96 7.38 13.32 21.56; H97 8.55 11.99 21.61; H98 7.21 12.05 22.77; C99 4.86 8.34 19.11; C100 6.04 8.48 18.15; N101 7.31 8.78 18.81; C102 7.82 7.77 19.72; C103 8.02 6.39 19.09; H104 4.71 9.26 19.67; H105 5.03 7.53 19.83; H106 3.95 8.11 18.56; H107 6.14 7.57 17.55; H108 5.83 9.29 17.44; H109 8.78 8.13 20.10; H110 7.17 7.66 20.60; H111 7.07 5.95 18.78; H112 8.67 6.45 18.22; H113 8.47 5.71 19.82", "saddle 1": "Ge42 7.21 7.03 14.02; Ge47 9.95 9.76 14.02; Ge50 8.97 8.01 15.46; Ge53 10.74 6.23 15.28; H74 8.36 8.52 17.11; Si81 8.33 10.60 18.32; H82 8.20 11.11 16.94; H83 9.73 10.40 18.76; C84 5.28 12.84 19.35; C85 6.74 12.82 18.91; N86 7.48 11.64 19.36; C87 7.57 11.43 20.80; C88 8.21 12.60 21.55; H89 4.75 11.97 18.97; H90 5.18 12.88 20.43; H91 4.79 13.73 18.94; H92 6.80 12.85 17.82; H93 7.25 13.73 19.26; H94 6.58 11.22 21.23; H95 8.17 10.53 20.98; H96 7.60 13.50 21.48; H97 9.19 12.83 21.14; H98 8.32 12.35 22.61; C99 5.38 8.76 19.06; C100 6.33 8.71 17.88; N101 7.76 8.90 18.24; C102 8.29 7.95 19.26; C103 8.06 6.49 18.90; H104 5.48 9.70 19.61; H105 5.54 7.94 19.76; H106 4.35 8.69 18.70; H107 6.24 7.75 17.36; H108 6.08 9.48 17.16; H109 9.36 8.15 19.33; H110 7.84 8.18 20.23; H111 7.00 6.23 18.89; H112 8.48 6.25 17.93; H113 8.55 5.87 19.65", "saddle 2": "Ge42 7.22 7.04 14.01; Ge47 9.93 9.74 14.01; Ge50 8.96 8.02 15.50; Ge53 10.73 6.23 15.27; H74 7.46 7.43 17.62; Si81 8.50 9.51 17.86; H82 7.92 10.36 16.79; H83 9.71 8.73 18.24; C84 7.09 12.43 20.20; C85 7.93 11.99 19.00; N86 8.52 10.67 19.14; C87 9.37 10.49 20.32; C88 10.55 11.46 20.38; H89 6.33 11.70 20.45; H90 7.71 12.59 21.09; H91 6.59 13.38 19.97; H92 7.30 11.98 18.10; H93 8.70 12.74 18.81; H94 8.78 10.57 21.24; H95 9.76 9.47 20.29; H96 10.22 12.49 20.48; H97 11.15 11.38 19.47; H98 11.18 11.23 21.24; C99 5.06 9.56 18.60; C100 5.77 8.56 17.71; N101 7.14 8.19 18.22; C102 7.17 7.71 19.63; C103 6.28 6.51 19.88; H104 5.65 10.46 18.73; H105 4.81 9.14 19.58; H106 4.13 9.84 18.11; H107 5.20 7.63 17.61; H108 5.92 8.96 16.71; H109 8.22 7.46 19.84; H110 6.91 8.56 20.27; H111 5.23 6.75 19.75; H112 6.53 5.69 19.20; H113 6.42 6.16 20.90", "saddle 3": "Ge42 7.19 7.02 14.06; Ge47 9.95 9.79 14.01; Ge50 9.01 7.99 15.43; Ge53 10.77 6.21 15.29; H74 6.28 6.65 17.81; Si81 8.39 8.73 17.68; H82 7.19 9.53 17.30; H83 8.65 7.51 18.49; C84 8.29 11.99 19.22; C85 9.23 11.31 18.23; N86 9.38 9.88 18.48; C87 10.35 9.50 19.49; C88 11.76 9.29 18.95; H89 7.28 11.57 19.13; H90 8.63 11.85 20.25; H91 8.24 13.06 19.03; H92 8.86 11.47 17.22; H93 10.22 11.79 18.27; H94 10.37 10.27 20.27; H95 10.01 8.58 19.97; H96 12.17 10.20 18.50; H97 11.76 8.51 18.18; H98 12.44 8.97 19.75; C99 4.57 9.32 18.88; C100 4.90 8.12 18.01; N101 6.13 7.45 18.43; C102 6.17 6.97 19.81; C103 5.08 5.97 20.18; H104 5.44 9.98 18.97; H105 4.26 9.02 19.88; H106 3.75 9.88 18.44; H107 4.04 7.44 17.97; H108 5.07 8.46 16.98; H109 7.16 6.52 19.96; H110 6.13 7.84 20.47; H111 4.09 6.41 20.10; H112 5.11 5.10 19.51; H113 5.22 5.61 21.20", "the path's end": "Ge42 7.18 7.00 13.99; Ge47 9.96 9.81 14.01; Ge50 9.00 7.97 15.33; Ge53 10.77 6.20 15.27; H74 5.72 9.33 19.69; Si81 8.06 8.52 17.47; H82 6.75 9.15 17.12; H83 7.84 7.23 18.18; C84 8.20 11.82 19.32; C85 8.94 11.01 18.26; N86 8.90 9.57 18.52; C87 9.88 9.06 19.47; C88 11.28 8.86 18.89; H89 7.15 11.53 19.35; H90 8.63 11.66 20.31; H91 8.27 12.89 19.09; H92 8.49 11.20 17.28; H93 9.98 11.34 18.18; H94 9.94 9.76 20.32; H95 9.52 8.12 19.88; H96 11.69 9.79 18.50; H97 11.25 8.13 18.07; H98 11.96 8.48 19.65; C99 3.14 11.16 18.65; C100 4.00 9.92 18.78; N101 5.09 10.12 19.74; C102 4.68 10.34 21.12; C103 3.78 9.27 21.74; H104 3.75 12.04 18.49; H105 2.53 11.33 19.54; H106 2.45 11.05 17.81; H107 3.36 9.05 19.02; H108 4.47 9.70 17.82; H109 5.60 10.42 21.71; H110 4.20 11.31 21.19; H111 2.81 9.23 21.24; H112 4.23 8.28 21.66; H113 3.59 9.48 22.79"}, "notes_on_the_results": {"doubts": ["Another proposed path, which might be lower, came to nothing in DFT. The path has a hump, at which no saddle was found."]}, "run_times": ["search for the step's paths with the learned potential PET-MAD and D3(BJ) (113 atoms): 3,600 s on 16 vCPUs (Intel Xeon).", "first guesses at the step's saddles with the learned potential PET-MAD and D3(BJ) (113 atoms): 488 s on 16 vCPUs (AMD EPYC).", "searches for saddles and their ends with a learned potential, and not DFT, 3 runs (113 atoms): 30 to 205 s each on one shared H100.", "turning groups about their bonds, with no energies: 4 s on 4 vCPUs (AMD EPYC).", "relaxations with a learned potential, and not DFT, 2 runs (97 to 113 atoms): 36 to 47 s each on one shared H100.", "checks of the proposed structures with the learned potential PET-MAD and D3(BJ), 2 runs (113 atoms): 95 to 220 s each on 8 vCPUs (AMD EPYC, Intel Xeon).", "r²SCAN+rVV10 relaxation in our DFT code, with the learned potential PET-MAD choosing the steps, 10 runs (80 to 113 atoms): 62 to 156 s each on 16 vCPUs (AMD EPYC, Intel Xeon).", "r²SCAN+rVV10 single point in our DFT code, with a search for lower electronic states, 19 runs (80 to 113 atoms): 160 to 452 s each on 16 vCPUs (AMD EPYC, AMD EPYC 9755, Intel Xeon).", "r²SCAN+rVV10 relaxation of a molecule in our DFT code, with the learned potential PET-MAD choosing the steps (33 atoms): 35 s on 16 vCPUs (AMD EPYC).", "r²SCAN+rVV10 single point of a molecule in our DFT code, with a search for lower electronic states (33 atoms): 39 s on 16 vCPUs (AMD EPYC).", "r²SCAN+rVV10 search for saddles and their ends in our DFT code, with the learned potential PET-MAD choosing the steps, 2 runs (113 atoms): 3,902 to 44,920 s each on 16 vCPUs (Intel Xeon).", "search for the lowest product with the learned potential PET-MAD and D3(BJ) (113 atoms): 393 s on 16 vCPUs (Intel Xeon).", "r²SCAN+rVV10 relaxation of a molecule in our DFT code, with the learned potential PET-MAD choosing the steps, 2 runs (16 atoms): 24 to 44 s each on 8 vCPUs (AMD EPYC, Intel Xeon).", "r²SCAN+rVV10 single point of a molecule in our DFT code, with a search for lower electronic states, 2 runs (16 atoms): 39 to 48 s each on 8 vCPUs (AMD EPYC 9755, Intel Xeon).", "rev-vdW-DF2 single point of a molecule in our DFT code, with a search for lower electronic states (33 atoms): 30 s on 16 vCPUs (AMD EPYC).", "RPBE single point of a molecule in our DFT code, with a search for lower electronic states (33 atoms): 17 s on 16 vCPUs (AMD EPYC).", "HSE06-D3(BJ) single point of a molecule in our DFT code, with a search for lower electronic states (33 atoms): 14 s on one H200.", "ωB97M-V single point of a molecule in our DFT code, with a search for lower electronic states (33 atoms): 18 s on one H200.", "rev-vdW-DF2 single point of a molecule in our DFT code, with a search for lower electronic states (16 atoms): 51 s on 8 vCPUs (Intel Xeon).", "RPBE single point of a molecule in our DFT code, with a search for lower electronic states (16 atoms): 28 s on 8 vCPUs (Intel Xeon).", "HSE06-D3(BJ) single point of a molecule in our DFT code, with a search for lower electronic states (16 atoms): 66 s on 8 vCPUs (Intel Xeon).", "ωB97M-V single point of a molecule in our DFT code, with a search for lower electronic states (16 atoms): 316 s on 8 vCPUs (Intel Xeon).", "rev-vdW-DF2 single point in our DFT code, with a search for lower electronic states (80 atoms): 116 s on 16 vCPUs (Intel Xeon).", "RPBE single point in our DFT code, with a search for lower electronic states (80 atoms): 105 s on 16 vCPUs (AMD EPYC).", "HSE06-D3(BJ) single point in our DFT code, with a search for lower electronic states (80 atoms): 20 s on one H200.", "ωB97M-V single point in our DFT code, with a search for lower electronic states (80 atoms): 57 s on one H100.", "rev-vdW-DF2 single points on 6 structures in our DFT code, with a search for lower electronic states (113 atoms): 503 s on 16 vCPUs (AMD EPYC).", "RPBE single points on 6 structures in our DFT code, with a search for lower electronic states (113 atoms): 1,293 s on 16 vCPUs (Intel Xeon).", "HSE06-D3(BJ) single points on 6 structures in our DFT code, with a search for lower electronic states (113 atoms): 146 s on one H100.", "ωB97M-V single points on 6 structures in our DFT code, with a search for lower electronic states (113 atoms): 407 s on one H100.", "r²SCAN+rVV10 force constants by finite differences in our DFT code, 8 runs (33 to 113 atoms): 548 to 5,942 s each on 16 vCPUs (AMD EPYC, Intel Xeon).", "r²SCAN+rVV10 force constants by finite differences in our DFT code (16 atoms): 731 s on 8 vCPUs (Intel Xeon)."]}